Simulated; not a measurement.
{"formula": "Rb2Mg(SO4)2·6H2O", "space_group": "P2_1/c", "property": "orbital make-up of the electronic states", "method": {"name": "r²SCAN, with Löwdin's projections of the states", "program": "our DFT code", "known_error": "In our tests on 61 crystals, our DFT code and VASP agreed within 0.05 eV on a centre and 1 point on a share nine times in ten, but another choice of orbitals often changes a share by 10 to 60% of itself, and typically moves a centre by 0.1 eV, or by 0.3 for an early metal's d and 0.7 for a metal's p."}, "notes": ["Our DFT code projects the states on free atoms' orbitals, made orthogonal by Löwdin's method, and our own script averages over energy, so counts and shares are approximate.", "A shell's centre is the mean energy of the middle 80% of its filled states, over all its element's atoms, and its marks are the means around their 10% and 90% points. Its count includes its share of the bonds, so a formally empty shell has one too.", "What a shell has below the lowest energy that is counted, as in the 2s bands of N, O and F, is left out, so its count can be short.", "Energies are from the valence-band top, and states are counted down to −12 eV, or −17 for Rb 4p. A shell may have gaps between its marks, so its centre is a mean and needn't be a level. Weight in a distant band can pull a mark far out, and the centre too.", "The shares of the highest filled and the lowest empty state are means over any states that are degenerate with them. Those within 0.3 eV can differ, since a flatter band nearby can outweigh that state.", "These states are calculated without spin–orbit coupling, which would split Rb 4p.", "The remaining notes are on the crystal's structure and ground state.", "The gap in r²SCAN is typically 20 to 30% too narrow, by our tests."], "caution": "Some of these results are doubtful; see the notes after them.", "structure": {"cell": {"a": 6.225, "b": 12.394, "c": 9.177, "beta": 105.71}, "sites": [["Rb", "4e", 0.3431, 0.1512, 0.629], ["Mg", "2a", 0, 0, 0], ["H", "4e", 0.0129, 0.6868, 0.6485], ["H", "4e", 0.0755, 0.5975, 0.7729], ["H", "4e", 0.087, 0.1272, 0.2426], ["H", "4e", 0.3191, 0.0933, 0.2155], ["H", "4e", 0.3269, 0.6427, 0.5257], ["H", "4e", 0.3417, 0.5602, 0.4011], ["S", "4e", 0.2726, 0.6384, 0.0975], ["O", "4e", 0.0169, 0.1113, 0.8307], ["O", "4e", 0.0601, 0.6765, 0.1249], ["O", "4e", 0.1625, 0.1105, 0.1647], ["O", "4e", 0.2268, 0.5748, 0.9564], ["O", "4e", 0.2955, 0.5673, 0.4945], ["O", "4e", 0.3945, 0.5688, 0.2253], ["O", "4e", 0.4162, 0.7324, 0.0887]], "relaxed_in": "r²SCAN", "starting_structure": "a calculated one from the Materials Project"}, "values": {"filled_shells": {"Rb 4p": {"electrons_per_atom": 6.0, "centre_eV": -8.2, "lower_mark_eV": -8.4, "upper_mark_eV": -7.9}, "H 1s": {"electrons_per_atom": 0.4, "centre_eV": -6.76, "lower_mark_eV": -8.1, "upper_mark_eV": -4.1}, "S 3p": {"electrons_per_atom": 1.2, "centre_eV": -5.51, "lower_mark_eV": -6.9, "upper_mark_eV": -3.6}, "O 2p": {"electrons_per_atom": 5.0, "centre_eV": -2.88, "lower_mark_eV": -6.9, "upper_mark_eV": -0.2}}, "shares_within_0.3_eV_of_the_valence_band_top_percent": {"O 2p": 99, "the rest": 1}, "shares_within_0.3_eV_of_the_conduction_band_bottom_percent": {"H 1s": 15, "O 2p": 3, "the rest": 83}, "shares_of_the_highest_filled_state_percent": {"O 2p": 99, "the rest": 1}, "shares_of_the_lowest_empty_state_percent": {"H 1s": 14, "O 2p": 2, "the rest": 84}}, "ground_state": {"method": "r²SCAN", "program": "our DFT code", "energy_above_hull_meV_per_atom": 0, "magnetic_order": "none"}, "notes_on_the_results": {"notes": ["The highest energy at which Rb 4p holds most of the states is −7.94 eV, and the next band begins 0.45 eV above that.", "The rest of the states lies in shells that aren't named, such as most elements' outer s, or in no orbital, as between the atoms. At the conduction-band bottom it is so large that the named shells are a poor description. Most metals' empty p shells aren't projected on, so their neighbours' counts and shares take in part of that weight."]}, "run_times": {"this_property": ["Our DFT code, r²SCAN single point with density of states (62 atoms, 45 k-points, 350-point k-mesh for the density of states): 2.2 min on 16 vCPUs (AMD EPYC)."]}}